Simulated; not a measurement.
{"formula": "NdTe2", "space_group": "P4/nmm", "property": "relaxed structure and ground state", "method": {"name": "HSEsol", "program": "our DFT code", "in_general": "The crystal is relaxed with density functional theory in our DFT code, a plane-wave PAW code, using HSEsol, a hybrid of PBEsol with a quarter of exact exchange at short range, with spin. DFT starts from a learned potential's guess (PET-MAD or PET-OMat) where that lies near the starting structure, and from the starting structure too where the guess goes far. A few collinear magnetic orders are tried wherever a moment survives, and the relaxation keeps the starting symmetry unless such an order lowers it. All this is at 0 K, for perfectly ordered crystals, without zero-point energy, spin–orbit coupling, a Hubbard U or long-range dispersion forces. Here r²SCAN relaxes each crystal first and searches its magnetic orders. HSEsol then relaxes it again on a coarser k-mesh, and its energy is corrected to the usual mesh by the change that r²SCAN shows between the two. In HSE06, where we tested it, that leaves an error of about 2 meV per atom in an insulator, and up to 20 in a metal. Where both functionals give a crystal no moments and a gap of over 0.15 eV, and r²SCAN shows that the coarser mesh displaces its structure, that is corrected in the same way.", "caveats": ["Holding 4f in the core can leave false steps in formation energy against La and Lu, which keep it in the valence. We haven't measured them in HSEsol. A frozen 4f shell overstates the lanthanides' contraction. In our r²SCAN tests against measured cells, insulators' volumes were typically 2% too large with Pr or Nd and 1 to 2% too small with Dy to Tm, against 0.5% too large with Y, La or Lu.", "HSEsol keeps HSE06's screening length, which HSE06's authors chose partly by its agreement with 13 solids' measured band gaps.", "Our PAW files hold the 4f electrons of Nd in the core, as those of a trivalent ion, so its 4f moments and levels are left out unless a method treats that shell by name."]}, "notes": ["Nd is calculated as trivalent, with its 4f electrons held in the core, so their moment and levels are left out. Its PAW file is pslibrary's, regenerated by Quantum ESPRESSO 7.5's atomic code with an added f projector that was set by agreement with VASP.", "Holding 4f in the core can leave false steps in formation energy against La and Lu, which keep it in the valence. We haven't measured them in HSEsol. A frozen 4f shell overstates the lanthanides' contraction. In our r²SCAN tests against measured cells, insulators' volumes were typically 2% too large with Pr or Nd and 1 to 2% too small with Dy to Tm, against 0.5% too large with Y, La or Lu.", "HSEsol began from r²SCAN's result, and ran on a coarser k-mesh. Its energy is corrected to the usual mesh by the change that r²SCAN shows between the two, which in a metal leaves it uncertain by 5 to 20 meV per atom."], "values": {"volume_Å3_per_atom": 29.64, "density_g_per_cm3": 7.46, "formation_energy_eV_per_atom": -1.494, "band_gap_eV": 0.0, "magnetic_order_without_4f_moments": "none"}, "structure": {"origin_choice": 2, "cell": {"a": 4.436, "c": 9.036}, "sites": [["Nd", "2c", 0.25, 0.25, 0.2711], ["Te", "2a", 0.75, 0.25, 0], ["Te", "2c", 0.25, 0.25, 0.6302]], "relaxed_in": "HSEsol", "starting_structure": "a calculated one from the Materials Project", "before_relaxation": {"space_group": "P4/nmm", "origin_choice": 2, "cell": {"a": 4.514, "c": 9.171}, "sites": [["Nd", "2c", 0.25, 0.25, 0.2721], ["Te", "2a", 0.75, 0.25, 0], ["Te", "2c", 0.25, 0.25, 0.6297]]}}, "notes_on_the_results": {"notes": ["Relaxed NdTe₂: space group P4/nmm, 6 atoms in the primitive cell, 29.64 Å³ per atom, 7.46 g/cm³", "Neighbours: Nd has 9 Te (1 at 3.24, 4 at 3.26 and 4 at 3.31 Å). Te1 has 4 Te at 3.14 Å and 4 Nd at 3.31 Å. Te2 has 5 Nd (1 at 3.24 and 4 at 3.26 Å).", "Formation energy: −1.494 eV per atom, from double hcp Nd (space group P6_3/mmc) and trigonal Te (space group P3_121).", "Magnetism: no moments. Nd's 4f moment is left out, since its 4f electrons are held in the core. No lower state with moments came from a search in r²SCAN.", "r²SCAN had relaxed the crystal to 31.13 Å³ per atom.", "Band gap (HSEsol): none, so it is a metal."]}, "run_times": {"this_calculation": ["The learned potential PET-OMat, first guess at the structure, which DFT may not use (6 atoms): 10 s on 4 vCPUs (AMD EPYC).", "Our DFT code, r²SCAN single point, 7 runs (6 atoms): from 4 s (64 k-points) to 9 s (486 k-points) on 4 vCPUs (AMD EPYC), summing to 47 s.", "Our DFT code, r²SCAN relaxation (6 atoms, 196 k-points, 6 steps): 12 s on 4 vCPUs (AMD EPYC).", "Our DFT code, r²SCAN relaxation (6 atoms, 486 k-points, 4 steps): 7 s on 16 vCPUs (Intel Xeon).", "Our DFT code, HSEsol relaxation (6 atoms, 64 k-points, 5 steps): 1.7 min on 16 vCPUs (AMD EPYC).", "Together these used 34 vCPU-minutes."]}}